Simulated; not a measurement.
{"formula": "VSe2", "space_group": "P-3m1", "property": "the elastic constants, and the bulk, shear and Young's moduli", "method": {"name": "small strains, starting from the crystal as relaxed in LDA", "program": "our DFT code", "run_in": "LDA", "as_run": ["Our DFT code strained the relaxed crystal, in LDA."], "by_quantity": ["bulk modulus: LDA, Hill's mean"], "in_general": "The cell is strained slightly along each independent direction, its atoms are relaxed, and the elastic constants are read from the stresses, in the ground state's own method and magnetic order. The moduli are Hill's means for a dense polycrystal at 0 K. They say how a perfect crystal gives at first, and nothing of when it yields or breaks. Our DFT code, VASP or ABINIT gives the forces and stresses, and our own scripts fit the constants to them. Outside our DFT code they also relax the atoms, and they correct VASP's stress for its cutoff."}, "notes": ["Our DFT code strained the relaxed crystal, in LDA."], "caution": "Some of these results are doubtful; see the notes after them.", "values": {"bulk_modulus_in_GPa": 53, "shear_modulus_in_GPa": 36, "Young's_modulus_in_GPa": 89}, "structure": {"cell": {"a": 3.253, "c": 5.937}, "sites": [["V", "1a", 0, 0, 0], ["Se", "2d", "1/3", "2/3", 0.2619]], "relaxed_in": "LDA", "starting_structure": "a calculated one from the Materials Project"}, "notes_on_the_results": {"notes": ["Elastic constants in GPa (atoms relaxed under strains of about 2%, x along a and y in the plane of a and b): C₁₁ = 174, C₁₂ = 37.3, C₁₃ = 27.5, C₃₃ = 45.3, C₄₄ = 23.6, C₁₄ = −9.2.", "A polycrystal, by Hill's mean: bulk modulus 53.1 GPa, shear modulus 36.4 GPa, Young's modulus 88.9 GPa, Poisson's ratio 0.22. The crystal is so anisotropic that the mean is only a rough guide, since Reuss's and Voigt's bounds put the bulk modulus between 42.0 and 64.1 GPa and the shear modulus between 29.7 and 43.1 GPa."]}, "run_times": {"this_calculation": ["Our DFT code, LDA relaxation in a fixed cell for the elastic constants, 4 runs (3 atoms, 6,877 k-points, 4 steps): 22 to 55 s each on 16 vCPUs, summing to 2.9 min."]}}